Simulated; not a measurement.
{"material": "amorphous SiO₂/largely crystalline HfO₂ with an oxide layer of 75% Sr and 25% Ca", "family": "dipole layers between amorphous silica and largely crystalline hafnia", "design": {"dopant": "Sr", "codopant": "Ca", "share": 25}, "added_cations_1e14_per_cm2": {"Ca": 1.81, "Sr": 5.44}, "method": "Learned potentials made this structure. NEP89 quenched the two films, and PET-MAD relaxed them, and then, with every mass set to 25 u, melted the middle of the stack at 5000 K, held it at 3200 K for 4.5 ps, cooled it to 1400 K in 9 ps and then to 100 K, and relaxed it. r²SCAN at 500 eV (PAW, Γ point, dipole correction) then relaxed it for up to 12 steps, towards 0.12 eV/Å. Atoms tagged 0 stayed where the potentials put them, and those tagged 2 moved as one body. The undoped stacks' and crystalline oxides' values were calculated beforehand in the DFT code, with the same PAW files. A threshold shift is the vacuum step of a blank, which is the same stack with a layer of HfO₂, less this stack's.", "check_against_measurements": "This method missed its check: for six elements, differences between mean shifts were 0.32 V off, where 0.25 was allowed and predicting no change gives 0.44. That supports a large change's direction, and not its size. The other quantities are unchecked. No measured shift was compared for Ca. Measured with Sr alone, in other stacks: the most negative of five caps of unknown dose (Kirsch et al., Applied Physics Letters, 2008), whose shifts were 0.25 to 0.6 V in size (Sivasubramani et al., VLSI Symposium 2007).", "limits": "There is no silicon channel, gate metal or fixed charge, and the layer was put at the interface by hand. The potentials have no explicit long-range electrostatics. PET-MAD's energies favour large dipoles more than r²SCAN's do, so it probably exaggerates differences between layers. The slab's free faces can set its gap. The melt's height is fixed by an assumed volume for each oxide, which the added thickness mostly repeats.", "note": "This is one small glass. Its step scatters from glass to glass by 0.6 to 1.2 V, depending on the layer, so only the mean of many is a prediction. A state's shares are as the DFT code divides it among the atoms, and another division would give other shares.", "zero_of_the_shifts": "The blank only adds HfO₂ to HfO₂, which should shift nothing, yet its vacuum step lies 0.26 ± 0.05 V from that of the stack with no layer, for an unknown cause. So the zero of these shifts is unsure by about that much, and those from the blank were mostly more negative than the measured ones.", "threshold_shift_of_all_cells_V": {"mean": -1.085, "standard_error": 0.088, "cells": 127, "mean_from_the_stack_with_no_layer": -0.816}, "r2SCAN": {"vacuum_step_hafnia_less_silica_eV": -1.802, "slab_gap_eV": 3.04, "highest_filled_state_shares": {"O": 0.95, "Si": 0.04, "Hf": 0.0, "Sr": 0.02, "Ca": 0.0}, "lowest_empty_state_shares": {"O": 0.41, "Si": 0.0, "Hf": 0.58, "Sr": 0.0, "Ca": 0.0}, "threshold_shift_V": 0.507, "largest_force_left_eV_per_angstrom": 0.973, "dopants": {"Ca": {"effective_coordination_number": 4.92, "oxygen_bond_angstrom": 2.377, "share_of_its_oxygens_on_Si": 0.67, "share_of_its_oxygens_on_Hf": 0.56}, "Sr": {"effective_coordination_number": 4.75, "oxygen_bond_angstrom": 2.514, "share_of_its_oxygens_on_Si": 0.61, "share_of_its_oxygens_on_Hf": 0.5}}, "Si_O_Si_bridges": 40, "oxygens_on_one_Si": 16, "O_O_bonds": 0}, "structure_from_the_learned_potentials": {"cell_angstrom": [10.5, 10.5, 29.0], "elements": "O O Si O O O O Si O O O Si O O O Si O Si Si O O O O O O O Si O Si Si O O O Si O O Si O Si O Si O O O O Si O O Si O Si O O O O Si O O Si O O Si Si O O Si Si O Si Si O O O O Hf O O O O O O O O O Hf Hf O Hf Hf O O Hf O Hf O O O Hf O Hf Hf O O O O O O Hf Hf O O O Hf Hf O O Hf O Hf O O Hf O O O Hf O O O O Hf Hf O Hf O O O Hf O O O O Hf Hf Sr O Sr O Sr Sr O Sr Ca O O O O O Ca Sr", "tags": "1000100110000110010010110010011010101111100110011111001110000100111100112212111222122212111221121121212122212211121212112222122111122211211121211111111111111111", "positions_angstrom": [[4.118, 8.582, 10.289], [10.329, 9.98, 5.395], [3.38, 1.358, 6.098], [6.757, 5.049, 8.292], [0.563, 2.547, 11.098], [6.169, 8.656, 5.595], [4.841, 9.188, 7.777], [5.61, 9.731, 16.127], [3.594, 6.789, 12.148], [3.032, 5.545, 5.17], [8.821, 7.913, 5.471], [7.364, 7.682, 6.138], [7.902, 3.769, 6.323], [8.206, 7.716, 10.257], [2.739, 2.535, 10.02], [0.332, 0.782, 6.214], [10.494, 8.426, 7.504], [3.978, 2.151, 9.113], [10.331, 9.633, 8.593], [9.469, 2.91, 8.319], [2.15, 4.68, 11.432], [4.723, 3.605, 8.919], [6.048, 7.705, 11.861], [6.464, 9.498, 9.695], [10.488, 4.592, 6.615], [1.016, 7.548, 5.204], [1.594, 3.606, 10.365], [3.54, 8.05, 5.832], [9.413, 3.357, 6.759], [4.719, 7.24, 11.076], [5.164, 2.679, 14.939], [0.295, 0.471, 7.817], [6.598, 3.748, 10.543], [10.304, 8.426, 5.873], [5.079, 5.99, 10.1], [1.853, 0.997, 5.778], [0.785, 1.679, 12.545], [8.51, 7.962, 12.922], [7.344, 4.179, 11.909], [2.651, 4.845, 13.917], [2.358, 5.794, 12.588], [9.912, 2.078, 5.891], [6.963, 6.157, 5.835], [7.788, 5.745, 11.759], [1.063, 4.536, 9.147], [3.625, 4.202, 5.936], [1.872, 6.428, 7.336], [0.566, 9.422, 9.956], [7.708, 8.68, 9.08], [4.626, 0.746, 9.732], [5.778, 4.655, 9.481], [2.219, 0.95, 12.746], [3.558, 1.579, 7.705], [3.666, 2.724, 5.247], [5.502, 0.095, 17.597], [4.914, 9.685, 9.326], [6.282, 8.26, 16.541], [4.324, 0.111, 5.631], [2.386, 6.914, 5.852], [5.187, 4.408, 6.304], [7.48, 7.823, 7.738], [7.645, 7.37, 11.745], [4.714, 9.126, 6.176], [2.556, 3.998, 7.16], [10.155, 0.545, 12.713], [6.243, 3.844, 14.668], [1.554, 3.813, 14.651], [8.622, 3.324, 12.168], [6.7, 4.818, 6.681], [1.29, 4.928, 7.571], [6.252, 4.174, 13.095], [8.728, 9.908, 8.836], [6.385, 5.808, 23.766], [1.135, 8.562, 22.005], [1.251, 5.72, 19.62], [1.126, 5.834, 21.814], [1.033, 10.358, 18.057], [8.224, 7.362, 18.208], [0.394, 4.725, 15.315], [4.639, 8.564, 21.993], [4.637, 0.589, 21.808], [6.385, 0.558, 23.761], [2.323, 6.768, 16.158], [2.882, 5.809, 23.759], [9.888, 9.682, 22.303], [8.133, 1.845, 23.398], [2.598, 7.192, 19.685], [8.134, 7.094, 23.395], [1.319, 0.894, 19.724], [8.926, 6.36, 15.526], [4.986, 3.04, 17.477], [4.635, 1.847, 23.392], [4.634, 3.312, 22.003], [4.704, 3.49, 19.364], [6.367, 4.518, 20.207], [9.885, 8.247, 23.83], [7.554, 3.216, 15.43], [7.331, 6.273, 16.519], [6.383, 8.249, 23.817], [4.468, 6.697, 19.867], [4.634, 7.099, 23.387], [7.88, 2.034, 17.973], [6.382, 2.999, 23.827], [10.358, 8.556, 16.25], [1.131, 3.31, 22.002], [9.882, 5.805, 23.766], [8.141, 8.559, 22.005], [10.005, 9.024, 18.17], [9.88, 4.429, 22.295], [9.881, 2.997, 23.823], [8.231, 10.016, 18.157], [9.811, 4.993, 20.116], [0.486, 6.464, 16.504], [2.881, 4.43, 22.295], [7.846, 4.884, 17.815], [2.888, 8.248, 23.816], [4.623, 0.319, 19.664], [9.888, 0.556, 23.774], [7.941, 5.718, 19.649], [6.552, 9.994, 20.191], [2.882, 2.998, 23.822], [2.888, 9.681, 22.291], [8.14, 0.583, 21.817], [4.636, 5.834, 21.81], [1.054, 4.903, 17.832], [1.133, 1.845, 23.394], [2.889, 0.557, 23.759], [3.193, 1.853, 19.375], [9.884, 9.934, 20.148], [4.689, 5.503, 18.349], [6.433, 1.945, 16.674], [6.385, 4.43, 22.297], [8.131, 3.305, 22.003], [1.132, 7.096, 23.394], [2.983, 4.563, 20.18], [5.895, 1.896, 19.785], [8.132, 5.833, 21.813], [8.292, 0.964, 19.648], [6.524, 7.192, 20.019], [2.816, 9.983, 20.218], [1.13, 0.587, 21.813], [2.363, 2.916, 15.671], [6.391, 9.682, 22.292], [6.706, 8.684, 18.656], [8.887, 1.796, 10.165], [0.373, 7.263, 18.482], [9.648, 5.444, 13.346], [5.908, 5.272, 15.427], [2.77, 8.692, 17.455], [1.538, 9.105, 11.929], [10.08, 1.954, 19.502], [8.925, 9.694, 14.434], [3.491, 1.276, 14.569], [1.102, 6.746, 12.795], [4.142, 9.75, 15.514], [4.693, 8.592, 18.924], [6.716, 0.186, 15.405], [0.689, 2.959, 13.58], [3.725, 4.832, 16.38], [9.765, 3.325, 17.314]]}, "structure_after_r2SCAN": {"cell_angstrom": [10.5, 10.5, 29.0], "elements": "O O Si O O O O Si O O O Si O O O Si O Si Si O O O O O O O Si O Si Si O O O Si O O Si O Si O Si O O O O Si O O Si O Si O O O O Si O O Si O O Si Si O O Si Si O Si Si O O O O Hf O O O O O O O O O Hf Hf O Hf Hf O O Hf O Hf O O O Hf O Hf Hf O O O O O O Hf Hf O O O Hf Hf O O Hf O Hf O O Hf O O O Hf O O O O Hf Hf O Hf O O O Hf O O O O Hf Hf Sr O Sr O Sr Sr O Sr Ca O O O O O Ca Sr", "tags": "1000100110000110010010110010011010101111100110011111001110000100111100112212111222122212111221121121212122212211121212112222122111122211211121211111111111111111", "positions_angstrom": [[4.156, 8.719, 10.332], [10.329, 9.98, 5.395], [3.38, 1.358, 6.098], [6.757, 5.049, 8.292], [0.663, 2.794, 11.32], [6.169, 8.656, 5.595], [4.841, 9.188, 7.777], [5.974, 10.284, 16.297], [3.715, 6.925, 12.125], [3.032, 5.545, 5.17], [8.821, 7.913, 5.471], [7.364, 7.682, 6.138], [7.902, 3.769, 6.323], [8.397, 7.905, 10.2], [2.707, 2.568, 10.012], [0.332, 0.782, 6.214], [10.494, 8.426, 7.504], [3.957, 2.182, 9.108], [10.331, 9.633, 8.593], [9.469, 2.91, 8.319], [2.309, 4.86, 11.365], [4.723, 3.605, 8.919], [6.212, 7.439, 11.607], [6.488, 9.534, 9.667], [10.488, 4.592, 6.615], [1.016, 7.548, 5.204], [1.661, 3.733, 10.414], [3.54, 8.05, 5.832], [9.413, 3.357, 6.759], [4.752, 7.288, 10.939], [5.566, 3.244, 14.995], [0.295, 0.471, 7.817], [6.197, 4.281, 10.87], [10.304, 8.426, 5.873], [4.817, 6.188, 9.742], [1.853, 0.997, 5.778], [0.951, 1.947, 12.762], [8.508, 7.954, 12.905], [7.506, 4.352, 11.832], [2.745, 5.093, 13.881], [2.431, 5.985, 12.53], [9.912, 2.078, 5.891], [6.963, 6.157, 5.835], [8.337, 5.749, 11.434], [1.068, 4.566, 9.156], [3.625, 4.202, 5.936], [1.872, 6.428, 7.336], [0.499, 9.575, 10.01], [7.734, 8.753, 9.023], [4.651, 0.806, 9.728], [5.647, 4.809, 9.441], [2.436, 1.336, 12.924], [3.558, 1.579, 7.705], [3.666, 2.724, 5.247], [5.877, 0.644, 17.764], [4.946, 9.754, 9.302], [6.642, 8.811, 16.713], [4.324, 0.111, 5.631], [2.386, 6.914, 5.852], [5.187, 4.408, 6.304], [7.48, 7.823, 7.738], [7.849, 7.32, 11.601], [4.714, 9.126, 6.176], [2.556, 3.998, 7.16], [10.419, 0.709, 12.877], [6.676, 4.396, 14.845], [1.714, 4.145, 14.77], [8.417, 3.074, 11.876], [6.7, 4.818, 6.681], [1.29, 4.928, 7.571], [7.044, 4.858, 13.352], [8.727, 9.972, 8.702], [6.738, 6.419, 23.94], [1.488, 9.173, 22.179], [1.602, 6.275, 19.778], [1.48, 6.445, 21.988], [1.412, 10.844, 18.215], [8.568, 7.913, 18.385], [0.642, 5.147, 15.47], [4.992, 9.174, 22.168], [4.99, 1.199, 21.983], [6.738, 1.168, 23.935], [2.621, 7.235, 16.218], [3.235, 6.42, 23.934], [10.24, 10.292, 22.477], [8.486, 2.456, 23.572], [2.944, 7.753, 19.824], [8.487, 7.704, 23.57], [1.68, 1.414, 19.87], [9.211, 6.946, 15.66], [5.336, 3.572, 17.598], [4.988, 2.457, 23.566], [4.986, 3.923, 22.177], [5.034, 4.06, 19.485], [6.687, 5.127, 20.363], [10.238, 8.857, 24.004], [7.952, 3.761, 15.662], [7.648, 6.822, 16.717], [6.736, 8.86, 23.991], [4.816, 7.246, 20.006], [4.988, 7.709, 23.561], [8.195, 2.547, 18.176], [6.736, 3.61, 24.001], [10.702, 9.03, 16.388], [1.484, 3.92, 22.176], [10.235, 6.415, 23.94], [8.494, 9.169, 22.179], [10.367, 9.537, 18.29], [10.233, 5.039, 22.47], [10.234, 3.608, 23.997], [8.609, 10.547, 18.332], [10.159, 5.567, 20.29], [0.808, 6.926, 16.64], [3.234, 5.041, 22.47], [8.221, 5.444, 17.995], [3.241, 8.859, 23.991], [4.964, 0.906, 19.83], [10.241, 1.167, 23.949], [8.285, 6.294, 19.83], [6.907, 10.588, 20.355], [3.235, 3.609, 23.997], [3.241, 10.292, 22.466], [8.493, 1.194, 21.992], [4.989, 6.444, 21.984], [1.428, 5.42, 17.99], [1.486, 2.456, 23.569], [3.242, 1.168, 23.933], [3.515, 2.42, 19.497], [10.257, 10.475, 20.309], [5.015, 6.072, 18.455], [6.8, 2.472, 16.831], [6.738, 5.041, 22.471], [8.484, 3.916, 22.177], [1.485, 7.706, 23.568], [3.352, 5.16, 20.345], [6.186, 2.496, 19.955], [8.485, 6.444, 21.988], [8.687, 1.478, 19.827], [6.863, 7.769, 20.201], [3.175, 10.556, 20.399], [1.483, 1.198, 21.988], [2.64, 3.333, 15.766], [6.744, 10.292, 22.466], [7.05, 9.253, 18.841], [9.241, 1.66, 10.159], [0.715, 7.767, 18.614], [9.673, 5.725, 13.556], [6.261, 5.793, 15.617], [3.128, 9.178, 17.539], [1.718, 9.348, 11.912], [10.452, 2.49, 19.66], [9.108, 9.772, 14.446], [3.865, 1.777, 14.603], [1.178, 6.95, 12.728], [4.509, 10.294, 15.68], [5.038, 9.148, 19.072], [7.089, 0.709, 15.566], [0.752, 3.212, 13.831], [4.026, 5.284, 16.462], [10.089, 3.838, 17.535]]}, "run_times": ["melt and quench of 2 cells with the learned potential PET-MAD, 64 runs (160 atoms): 2,532 to 5,174 s each on 4 vCPUs (AMD EPYC, Intel Xeon).", "r²SCAN relaxation, 127 runs (160 atoms): 103 to 1,049 s each on 16 vCPUs (AMD EPYC, Intel Xeon).", "HSE06 single point, 4 runs (160 atoms): 415 to 643 s each on 16 vCPUs (AMD EPYC)."]}